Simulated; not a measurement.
{"formula": "Co3O2(BO3)", "space_group": "Pbam", "property": "Bader charges", "method": {"name": "r²SCAN+U (U = 2.3 eV on Co), with Bader's analysis of the density", "program": "our DFT code", "known_error": "In our tests on over 100 crystals, our DFT code's and VASP's mean charges of an element differed by 0.01 e in the median, and by about 0.3 e at most, in perchlorates, where our DFT code's match a calculation with all the electrons."}, "notes": ["Sites are numbered by element in the order of the structure's list, and are given only where an element's atoms differ by 0.05 e or more.", "A Bader charge is not an oxidation state: in a salt it's usually smaller, and in an alloy it also counts how the atoms share the space.", "Our own script averages the atoms' charges, and gives any maximum of the density on a bond between two like atoms of a non-metal or metalloid to those atoms.", "The remaining notes are on the crystal's structure and ground state.", "In our tests on oxides, the gap in r²SCAN with a U missed measured ones by 0.5 eV on average, and was about as often too wide as too narrow.", "r²SCAN+U can choose the wrong magnetic order, or give one to a crystal that really has none."], "values": {"mean_charges_e": {"Co": 1.46, "B": 2.41, "O": -1.36}, "charges_of_unlike_sites_e": {"Co1": 1.42, "Co2": 1.41, "Co3": 1.54, "Co4": 1.43, "O1": -1.52, "O2": -1.46, "O3": -1.46, "O4": -1.14, "O5": -1.21}, "mean_basin_volumes_Å3": {"Co": 8.4, "B": 1.5, "O": 11.2}}, "structure": {"cell": {"a": 9.318, "b": 12.009, "c": 2.962}, "sites": [["Co", "2a", 0, 0, 0], ["Co", "2d", 0, 0.5, 0.5], ["Co", "4g", 0.2428, 0.3878, 0], ["Co", "4h", 0.0029, 0.7762, 0.5], ["B", "4g", 0.235, 0.6394, 0], ["O", "4g", 0.1189, 0.1415, 0], ["O", "4g", 0.1586, 0.5403, 0], ["O", "4g", 0.1608, 0.7388, 0], ["O", "4h", 0.1165, 0.3585, 0.5], ["O", "4h", 0.1249, 0.9194, 0.5]], "relaxed_in": "r²SCAN+U (U = 2.3 eV on Co)", "starting_structure": "a measured one from the Crystallography Open Database"}, "ground_state": {"method": "r²SCAN+U", "program": "our DFT code", "energy_above_hull_meV_per_atom": 27, "magnetic_order": "ferrimagnetic"}, "run_times": {"this_property": ["Our DFT code, r²SCAN+U single point with Bader charges (36 atoms, 120 k-points, spin-polarised): 88 s on 16 vCPUs (AMD EPYC)."]}}